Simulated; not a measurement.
{"formula": "CdFe2PaO6", "space_group": "P1", "property": "magnetic ground state among collinear orders", "method": {"name": "r²SCAN+U (U = 2.5 eV on Fe)", "program": "dft", "known_error": "On oxides and halides with a U in our tests, it told rightly whether a magnet has a net moment or is an antiferromagnet in 158 of 184, missed measured ordered moments by 0.3 μB on average, and gave an order to 10 of 11 that really have none."}, "notes": ["The moments are spins alone, and a site's is that within a sphere whose radius is about 0.4 of its atom's shortest bond.", "A label such as Fe1 counts that element's sites, in the structure's order.", "The values with spin–orbit coupling rest on a further run, with no atom moved and the spins started along c. All the others leave it out.", "Few compounds of Pa have been made, so a missing competing phase is likelier than usual.", "In our tests on oxides, the gap in r²SCAN with a U missed measured ones by 0.5 eV on average, and was about as often too wide as too narrow."], "caution": "Some of these results are doubtful; see the notes after them.", "structure": {"cell": {"a": 5.464, "b": 5.479, "c": 5.675, "alpha": 91.34, "beta": 117.64, "gamma": 119.37}, "sites": [["Cd", "1a", 0, 0, 0], ["Fe", "1a", 0.4375, 0.2172, 0.6527], ["Fe", "1a", 0.4502, 0.722, 0.1724], ["Pa", "1a", 0.0221, 0.5102, 0.5322], ["O", "1a", 0.274, 0.8322, 0.3665], ["O", "1a", 0.2812, 0.9385, 0.8457], ["O", "1a", 0.5038, 0.5699, 0.8555], ["O", "1a", 0.5387, 0.4316, 0.3762], ["O", "1a", 0.907, 0.3379, 0.844], ["O", "1a", 0.9461, 0.1009, 0.3745]], "relaxed_in": "r²SCAN+U (U = 2.5 eV on Fe)", "starting_structure": "a calculated one from the Alexandria database"}, "values": {"magnetic_order": "ferrimagnetic", "kind_of_order_is_decided_in_this_method": true, "net_moment_μB_per_formula_unit": 1.0, "magnetisation_T": 0.094, "site_moments_μB": {"Fe1": 3.93, "Fe2": -3.36, "O1": 0.04, "O2": 0.1, "O3": 0.09, "O4": 0.06, "O5": 0.1, "O6": 0.06}, "with_spin_orbit": {"sizes_of_spin_moments_μB": {"Fe": {"from": 3.36, "to": 3.92}}, "net_spin_moment_μB_per_formula_unit": 1.0}, "without_it_on_the_same_k_points": {"sizes_of_spin_moments_μB": {"Fe": {"from": 3.36, "to": 3.93}}, "net_spin_moment_μB_per_formula_unit": 1.0}, "list_of_orders": [{"order": "the ground state's order (spins opposed in all of the Fe1–Fe2 pairs at 3.85 Å, all at 3.93 Å, all at 3.98 Å and none of the Fe1–Fe1 pairs at 5.70 Å)", "energy_meV_per_magnetic_atom": -79}, {"order": "spins opposed in all of the Fe1–Fe2 pairs at 3.85 Å, half at 3.93 Å, all at 3.98 Å and none of the Fe1–Fe1 pairs at 5.70 Å", "energy_meV_per_magnetic_atom": -61}, {"order": "spins opposed in all of the Fe1–Fe2 pairs at 3.85 Å, half at 3.93 Å, all at 3.98 Å and all of the Fe1–Fe1 pairs at 5.70 Å", "energy_meV_per_magnetic_atom": -59}, {"order": "parallel spins", "energy_meV_per_magnetic_atom": 0}]}, "ground_state": {"method": "r²SCAN+U", "program": "dft", "energy_above_hull_meV_per_atom": 83}, "notes_on_the_results": {"notes": ["By their coarse meshes of k-points, the list's energies can be several meV off.", "Spins are opposed in all of the Fe1–Fe2 pairs at 3.85 Å and in all at 3.93 Å. The pairs that O bridges at over 140° are Fe–O–Fe at 3.95 Å (143°) and 4.05 Å (142 to 143°), all opposed.", "This is the lowest state found from 17 collinear starts. The list's distances and energies, per Fe, are from rougher runs with fewer k-points, on the structure relaxed from parallel spins. With the two compared states relaxed and with the full k-points, this state lies 84 meV per Fe below parallel spins. The list leaves out further states, from −48 up.", "The electrons with a U may settle in several states, and this is the lowest that a search found in this cell."]}}